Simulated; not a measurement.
{"formula": "ZrTiMoO6", "space_group": "Pc", "property": "Bader charges", "method": {"name": "r²SCAN+U (U = 1.4 eV on Ti and 2.7 eV on Mo), with Bader's analysis of the density", "program": "our DFT code", "known_error": "In our tests on over 100 crystals, our DFT code's and VASP's mean charges of an element differed by 0.01 e in the median, and by about 0.3 e at most, in perchlorates, where our DFT code's match a calculation with all the electrons."}, "notes": ["A Bader charge is not an oxidation state: in a salt it's usually smaller, and in an alloy it also counts how the atoms share the space.", "Our own script averages the atoms' charges, and gives any maximum of the density on a bond between two like atoms of a non-metal or metalloid to those atoms.", "The remaining notes are on the crystal's structure and ground state.", "The gap in r²SCAN+U may be too narrow, but a U on Mo or W can also open a gap in a crystal that is really a metal.", "r²SCAN+U can choose the wrong magnetic order, or give one to a crystal that really has none.", "With a U, an order of the d orbitals can distort a crystal far more than it really does."], "values": {"mean_charges_e": {"Zr": 2.71, "Ti": 2.42, "Mo": 2.41, "O": -1.26}, "mean_basin_volumes_Å3": {"Zr": 10.0, "Ti": 6.9, "Mo": 10.7, "O": 12.9}}, "structure": {"cell": {"a": 4.721, "b": 4.727, "c": 10.459, "beta": 116.15}, "sites": [["Zr", "2a", 0, 0.2488, 0], ["Ti", "2a", 0.3245, 0.2521, 0.3345], ["Mo", "2a", 0.6658, 0.2478, 0.6679], ["O", "2a", 0.0399, 0.0386, 0.8341], ["O", "2a", 0.3046, 0.4444, 0.4929], ["O", "2a", 0.3718, 0.0534, 0.1754], ["O", "2a", 0.6278, 0.4473, 0.8291], ["O", "2a", 0.6852, 0.069, 0.4979], ["O", "2a", 0.979, 0.447, 0.1764]], "relaxed_in": "r²SCAN+U (U = 1.4 eV on Ti and 2.7 eV on Mo)", "starting_structure": "a calculated one from the Alexandria database"}, "ground_state": {"method": "r²SCAN+U", "program": "our DFT code", "energy_above_hull_meV_per_atom": 61, "magnetic_order": "ferromagnetic", "kind_of_order_is_decided_in_this_method": false}, "notes_on_the_results": {"notes": ["The remaining notes are on the crystal's structure and ground state.", "The crystal's relaxation began in space group P4_2nm with 18 atoms in the primitive cell, and didn't keep that symmetry.", "The gap depends on the magnetic order: on the k-points of the final runs in r²SCAN+U, an order with opposed spins at +1.4 meV per Mo has a gap about 0.4 eV wider than the given order's."]}, "run_times": {"this_property": ["Our DFT code, r²SCAN+U single point with Bader charges (36 atoms, 96 k-points, spin-polarised): 2.5 min on 16 vCPUs (AMD EPYC)."]}}